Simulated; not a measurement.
{"formula": "SiSeS", "space_group": "P2_1/c", "property": "effective masses", "method": {"name": "r²SCAN+rVV10 without spin–orbit coupling or phonons, as the bare bands' conductivity masses, averaged over each edge's carriers at 300 K", "program": "The DFT code and BoltzTraP2 26.3.1", "known_error": "In our tests against HSE06 with spin–orbit coupling, r²SCAN's mean masses were 8% off for the electrons of 12 semiconductors and 13% off for the holes of nine, which were mostly too light."}, "notes": ["The layers lie in the bc plane.", "A carrier's mass is the harmonic mean over directions.", "The distance to the next band is the least at one k-point, among the states within 0.1 eV of the edge.", "Coordinates of k are in the reciprocal axes of the conventional cell.", "The remaining notes are on the crystal's structure and ground state.", "The gap in r²SCAN+rVV10 is typically 20 to 30% too narrow, by our tests."], "caution": "Some of these results are doubtful; see the notes after them.", "structure": {"cell": {"a": 6.657, "b": 7.685, "c": 6.173, "beta": 108.12}, "sites": [["Si", "4e", 0.1267, 0.1316, 0.1242], ["Se", "4e", 0.2684, 0.129, 0.5122], ["S", "4e", 0.2099, 0.6148, 0.5143]], "relaxed_in": "r²SCAN+rVV10", "starting_structure": "a calculated one, made by putting other elements into a structure from the Materials Project or the Crystallography Open Database and relaxing it with the learned potential PET-OMat"}, "values": {"electron_mass_mₑ": 0.85, "electron_masses_by_direction_mₑ": {"at 19° from the normal to the ab plane": 0.59, "along b": 0.84, "at 19° from a": 1.6}, "electron_mass_within_layers_mₑ": 0.8, "electron_density_of_states_mass_mₑ": 2.5, "effective_density_of_conduction_states_at_300_K_per_cm3": 9.8e+19, "conduction_bottom_at": "Γ", "distance_to_the_next_conduction_band_eV": 0.0, "hole_mass_mₑ": 2.6, "hole_masses_by_direction_mₑ": {"along b": 2.0, "at 34° from the normal to the ab plane": 2.8, "at 34° from a": 3.4}, "hole_mass_within_layers_mₑ": 2.5, "hole_density_of_states_mass_mₑ": 8.6, "effective_density_of_valence_states_at_300_K_per_cm3": 6.4e+20, "valence_top_at": "near k = (0.27, 0.37, 0.41)", "distance_to_the_next_valence_band_eV": 0.0}, "ground_state": {"method": "r²SCAN+rVV10", "program": "dft", "energy_above_hull_meV_per_atom": 5, "magnetic_order": "none"}, "notes_on_the_results": {"notes": ["The valence band comes within 0.02 eV of its top at a point near k = (0.16, 0.35, −0.26) too.", "HSE06 puts the conduction bottom near k = (0.38, 0, −0.52), so the electrons' masses may differ from these.", "HSE06 puts the valence top near k = (0.16, 0.35, −0.26), so the holes' masses may differ from these."]}, "run_times": {"this_property": ["r²SCAN+rVV10 single point with band energies, 6 runs (12 atoms, 36 k-points): from 8 s (bands at 62 k-points) to 14 s (bands at 280 k-points) on 16 vCPUs (AMD EPYC), summing to 65 s.", "r²SCAN+rVV10 single point with band energies (12 atoms, 36 k-points, bands at 1 k-point): 8 s on 4 vCPUs (Intel Xeon).", "BoltzTraP2, band interpolation and Boltzmann transport (12 atoms, 9 bands, 746 irreducible k-points): 33 s on 4 vCPUs (AMD EPYC).", "Together these used 20 vCPU-minutes."]}}